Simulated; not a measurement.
{"formula": "BaMgAgGe2", "space_group": "I-4m2", "property": "electric field gradients and quadrupole couplings", "method": {"name": "r²SCAN", "program": "our DFT code", "known_error": "In our tests on 74 crystals, 83 quadrupole couplings of various elements lay typically 10% from the measured ones, and within 25% four times in five, though small ones can be far off."}, "notes": ["The gradients are for atoms at rest. Vzz is the tensor's principal value of largest size. A coupling is the size of eQVzz/h, for the isotope's tabulated quadrupole moment Q (Stone, IAEA, INDC(NDS)-0833, 2021)."], "caution": "Some of these results are doubtful; see the notes after them.", "values": {"sites": {"Ba": {"Vzz_1e21_V_per_m2": 4.78, "asymmetry": 0.0, "isotope": "137Ba", "quadrupole_coupling_size_MHz": 27.3, "highest_NQR_line_MHz": 13.6}, "Mg": {"Vzz_1e21_V_per_m2": -0.68, "asymmetry": 0.0, "Vzz_axis": "along c", "isotope": "25Mg", "quadrupole_coupling_size_MHz": 3.28, "highest_NQR_line_MHz": 0.983}, "Ag": {"Vzz_1e21_V_per_m2": -2.09, "asymmetry": 0.0}, "Ge": {"Vzz_1e21_V_per_m2": -7.86, "asymmetry": 0.79, "isotope": "73Ge", "quadrupole_coupling_size_MHz": 37.2, "highest_NQR_line_MHz": 5.88}}}, "structure": {"cell": {"a": 4.586, "c": 11.243}, "sites": [["Ba", "2a", 0, 0, 0], ["Mg", "2c", 0, 0.5, 0.25], ["Ag", "2d", 0, 0.5, 0.75], ["Ge", "4e", 0, 0, 0.3865]], "relaxed_in": "r²SCAN", "starting_structure": "a calculated one from the Open Quantum Materials Database"}, "ground_state": {"method": "r²SCAN", "program": "our DFT code", "energy_above_hull_meV_per_atom": 0, "magnetic_order": "none"}, "repeats": [{"of": "a calculation of field gradients", "report": ["Electric field gradients at Mg, by VASP in r²SCAN, for the crystal at rest. Vzz is the tensor's principal value of largest size, in 10²¹ V/m², and η its asymmetry. C_Q is the size of eQVzz/h, for ²⁵Mg, which has spin 5/2 and Q = +199 mb. Every atom is held where it was in our DFT code's calculation of the field gradients.", "Mg: Vzz = −0.78 along c and η = 0, so ²⁵Mg has C_Q = 3.74 MHz and its highest NQR line at 1.12 MHz.", "Vzz at other sites: Ba +4.64, Ag −2.19, Ge −7.52.", "In our tests in r²SCAN, gradients of under 10²¹ V/m² differed between the two codes by 0.09 × 10²¹ or more at one site in ten.", "The number of sites follows from the structure, which the repeat holds, so it isn't checked."]}], "notes_on_the_results": {"notes": ["At Ba, Ag and Ge, a coarser mesh of k-points may change the gradient by up to a quarter, or by 0.04 × 10²¹ V/m² where it is small."]}, "run_times": {"this_property": ["Our DFT code, r²SCAN single point with electric field gradients (5 atoms, 3,888 k-points): 18 s on 16 vCPUs (AMD EPYC).", "Our DFT code, r²SCAN single point with electric field gradients (5 atoms, 1,600 k-points): 29 s on 4 vCPUs (AMD EPYC).", "Together these used 6.7 vCPU-minutes."]}}